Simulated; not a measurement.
{"material": "amorphous SiO₂/largely crystalline HfO₂ with an oxide layer of 75% Mg and 25% Ca", "family": "dipole layers between amorphous silica and largely crystalline hafnia", "design": {"dopant": "Mg", "codopant": "Ca", "share": 25}, "added_cations_1e14_per_cm2": {"Ca": 1.81, "Mg": 5.44}, "method": "Learned potentials made this structure. NEP89 quenched the two films, and PET-MAD relaxed them, and then, with every mass set to 25 u, melted the middle of the stack at 5000 K, held it at 3200 K for 4.5 ps, cooled it to 1400 K in 9 ps and then to 100 K, and relaxed it. r²SCAN at 500 eV (PAW, Γ point, dipole correction) then relaxed it for up to 12 steps, towards 0.12 eV/Å. Atoms tagged 0 stayed where the potentials put them, and those tagged 2 moved as one body. The undoped stacks' and crystalline oxides' values were calculated beforehand in the DFT code, with the same PAW files. A threshold shift is the vacuum step of a blank, which is the same stack with a layer of HfO₂, less this stack's.", "check_against_measurements": "This method missed its check: for six elements, differences between mean shifts were 0.32 V off, where 0.25 was allowed and predicting no change gives 0.44. That supports a large change's direction, and not its size. The other quantities are unchecked. No measured shift was compared for Ca.", "limits": "There is no silicon channel, gate metal or fixed charge, and the layer was put at the interface by hand. The potentials have no explicit long-range electrostatics. PET-MAD's energies favour large dipoles more than r²SCAN's do, so it probably exaggerates differences between layers. The slab's free faces can set its gap. The melt's height is fixed by an assumed volume for each oxide, which the added thickness mostly repeats.", "note": "This is one small glass. Its step scatters from glass to glass by 0.6 to 1.2 V, depending on the layer, so only the mean of many is a prediction. A state's shares are as the DFT code divides it among the atoms, and another division would give other shares.", "zero_of_the_shifts": "The blank only adds HfO₂ to HfO₂, which should shift nothing, yet its vacuum step lies 0.26 ± 0.05 V from that of the stack with no layer, for an unknown cause. So the zero of these shifts is unsure by about that much, and those from the blank were mostly more negative than the measured ones.", "threshold_shift_of_all_cells_V": {"mean": -0.391, "standard_error": 0.074, "cells": 128, "mean_from_the_stack_with_no_layer": -0.126}, "r2SCAN": {"vacuum_step_hafnia_less_silica_eV": -1.471, "slab_gap_eV": 3.765, "highest_filled_state_shares": {"Si": 0.04, "O": 0.94, "Hf": 0.0, "Ca": 0.01, "Mg": 0.0}, "lowest_empty_state_shares": {"Si": 0.0, "O": 0.39, "Hf": 0.61, "Ca": 0.0, "Mg": 0.0}, "threshold_shift_V": 0.053, "largest_force_left_eV_per_angstrom": 0.079, "dopants": {"Ca": {"effective_coordination_number": 4.16, "oxygen_bond_angstrom": 2.325, "share_of_its_oxygens_on_Si": 0.88, "share_of_its_oxygens_on_Hf": 0.12}, "Mg": {"effective_coordination_number": 3.96, "oxygen_bond_angstrom": 1.983, "share_of_its_oxygens_on_Si": 0.65, "share_of_its_oxygens_on_Hf": 0.55}}, "Si_O_Si_bridges": 39, "oxygens_on_one_Si": 18, "O_O_bonds": 0}, "structure_from_the_learned_potentials": {"cell_angstrom": [10.5, 10.5, 28.0], "elements": "Si O O Si Si Si Si O O Si Si O Si O O O O O O Si O O Si O O O O Si O Si O Si O O O O O O Si O O O Si O Si O Si Si O Si O Si Si O O Si O O O O O O O Si O Si O O O O O O O O O Hf Hf Hf O O O Hf O Hf O Hf O Hf Hf Hf O O O Hf O O Hf Hf O O Hf Hf O O O Hf O O Hf O O Hf O O O O O Hf Hf O O Hf O O Hf O O Hf Hf O O O O O O O O O O O Hf O O O Ca Mg O Mg O O O Mg O Mg Ca Mg O O Mg O", "tags": "0001100000110101011101100110010111110111010011111000110111100100101010101212122222122221221121121121212111221112112121221122122221112112112111221111111111111111", "positions_angstrom": [[0.76, 0.581, 5.831], [4.452, 4.374, 7.997], [8.65, 3.185, 6.72], [1.214, 1.562, 11.456], [9.84, 4.077, 10.524], [4.683, 7.5, 6.531], [5.706, 1.906, 5.924], [0.191, 9.733, 6.538], [2.17, 0.05, 5.179], [8.631, 1.666, 6.131], [7.396, 7.424, 10.817], [3.808, 7.674, 10.621], [9.533, 9.768, 7.681], [5.094, 7.998, 13.715], [4.379, 6.017, 5.918], [3.872, 4.12, 10.417], [1.183, 1.844, 6.757], [1.469, 0.234, 10.54], [8.391, 3.951, 11.222], [10.332, 1.343, 14.132], [5.341, 3.475, 5.659], [5.595, 10.142, 9.334], [3.631, 3.296, 15.862], [3.704, 10.429, 7.434], [3.813, 7.754, 7.887], [7.27, 0.954, 11.053], [0.21, 5.404, 11.007], [9.352, 4.511, 7.324], [2.787, 3.875, 6.02], [1.045, 6.788, 14.577], [4.206, 8.718, 5.54], [6.444, 7.13, 13.584], [10.047, 9.764, 9.213], [6.067, 5.86, 14.515], [9.774, 2.842, 13.845], [8.929, 7.265, 11.174], [7.197, 1.58, 5.381], [4.932, 10.431, 11.989], [3.154, 4.489, 9.013], [6.62, 6.512, 11.984], [8.646, 0.603, 7.374], [2.688, 2.182, 11.741], [1.56, 3.396, 6.968], [2.054, 3.38, 8.513], [3.03, 7.491, 9.262], [0.231, 2.706, 10.819], [10.398, 6.854, 11.68], [4.021, 2.556, 10.945], [1.808, 8.538, 9.037], [7.62, 7.162, 7.679], [9.89, 1.242, 5.138], [4.726, 0.668, 8.464], [6.173, 10.349, 10.882], [5.292, 2.715, 11.927], [8.622, 8.436, 7.676], [0.853, 9.319, 10.059], [7.158, 6.825, 9.282], [4.085, 1.661, 9.594], [7.698, 8.0, 14.148], [9.582, 4.357, 8.92], [0.354, 4.46, 6.689], [6.825, 8.861, 11.102], [4.675, 0.869, 5.204], [4.265, 4.461, 6.373], [0.713, 8.223, 11.282], [3.661, 10.243, 5.809], [2.49, 5.937, 9.085], [8.454, 5.859, 7.095], [0.044, 6.623, 13.277], [5.608, 1.663, 7.541], [8.362, 5.193, 15.452], [6.298, 7.531, 6.792], [2.339, 4.913, 18.952], [6.468, 1.519, 22.86], [7.393, 7.104, 16.951], [5.03, 1.518, 21.334], [6.263, 1.346, 16.744], [10.285, 5.013, 21.33], [6.142, 10.267, 21.047], [8.912, 5.012, 22.798], [3.616, 6.773, 20.854], [10.28, 1.517, 21.331], [10.02, 5.008, 19.205], [5.027, 8.519, 21.339], [3.614, 10.271, 20.851], [7.615, 10.266, 22.432], [8.874, 3.258, 20.846], [3.679, 6.56, 18.707], [7.618, 6.765, 22.432], [7.618, 3.262, 22.43], [2.29, 1.655, 18.825], [10.124, 3.335, 17.201], [3.656, 8.523, 22.812], [0.871, 5.127, 17.603], [4.833, 4.952, 19.162], [8.868, 6.768, 20.847], [3.594, 10.494, 18.76], [8.634, 10.275, 18.705], [1.216, 8.518, 22.859], [7.425, 8.559, 19.063], [2.365, 6.768, 22.436], [8.568, 3.251, 18.573], [6.151, 3.266, 21.038], [9.991, 1.517, 19.139], [0.802, 5.417, 15.485], [3.591, 3.24, 18.739], [0.901, 3.265, 21.039], [6.473, 5.014, 22.859], [0.783, 1.422, 17.433], [3.598, 2.504, 14.518], [0.269, 8.027, 15.38], [2.367, 3.265, 22.433], [4.909, 10.262, 17.257], [1.988, 7.034, 17.687], [0.894, 6.767, 21.046], [4.553, 8.51, 19.175], [0.892, 10.268, 21.045], [8.57, 6.746, 18.76], [2.363, 10.269, 22.436], [8.908, 8.518, 22.802], [4.795, 7.043, 17.03], [6.042, 8.563, 17.585], [3.658, 1.518, 22.808], [3.623, 3.264, 20.85], [6.667, 5.147, 16.403], [6.143, 6.768, 21.048], [1.221, 5.015, 22.859], [10.279, 8.518, 21.332], [5.034, 5.015, 21.335], [9.942, 6.708, 17.332], [7.505, 1.443, 18.538], [10.057, 8.526, 19.159], [8.864, 10.268, 20.845], [4.531, 2.458, 17.006], [4.798, 1.562, 19.298], [6.468, 8.517, 22.862], [9.025, 0.423, 14.069], [0.741, 1.335, 15.47], [1.216, 1.521, 22.86], [7.376, 9.967, 16.773], [0.617, 8.53, 17.338], [2.006, 9.975, 17.622], [3.662, 5.016, 22.804], [8.908, 1.512, 22.805], [6.302, 4.493, 10.807], [4.127, 8.632, 12.203], [4.386, 4.73, 15.977], [8.885, 7.073, 15.476], [7.538, 5.029, 18.485], [6.288, 1.044, 14.761], [9.985, 10.285, 17.232], [7.588, 9.93, 14.71], [2.272, 3.416, 16.865], [4.778, 1.42, 13.45], [7.898, 2.165, 12.723], [4.208, 6.558, 15.072], [7.204, 3.187, 16.793], [2.558, 7.062, 14.261], [9.859, 4.055, 15.239], [0.751, 0.943, 12.85]]}, "structure_after_r2SCAN": {"cell_angstrom": [10.5, 10.5, 28.0], "elements": "Si O O Si Si Si Si O O Si Si O Si O O O O O O Si O O Si O O O O Si O Si O Si O O O O O O Si O O O Si O Si O Si Si O Si O Si Si O O Si O O O O O O O Si O Si O O O O O O O O O Hf Hf Hf O O O Hf O Hf O Hf O Hf Hf Hf O O O Hf O O Hf Hf O O Hf Hf O O O Hf O O Hf O O Hf O O O O O Hf Hf O O Hf O O Hf O O Hf Hf O O O O O O O O O O O Hf O O O Ca Mg O Mg O O O Mg O Mg Ca Mg O O Mg O", "tags": "0001100000110101011101100110010111110111010011111000110111100100101010101212122222122221221121121121212111221112112121221122122221112112112111221111111111111111", "positions_angstrom": [[0.76, 0.581, 5.831], [4.452, 4.374, 7.997], [8.65, 3.185, 6.72], [1.182, 1.452, 11.334], [9.818, 3.981, 10.496], [4.683, 7.5, 6.531], [5.706, 1.906, 5.924], [0.191, 9.733, 6.538], [2.17, 0.05, 5.179], [8.631, 1.666, 6.131], [7.324, 7.364, 10.744], [3.65, 7.67, 10.576], [9.533, 9.768, 7.681], [4.934, 7.874, 13.585], [4.379, 6.017, 5.918], [3.827, 4.13, 10.417], [1.183, 1.844, 6.757], [1.539, 0.127, 10.442], [8.362, 3.854, 11.174], [10.23, 1.17, 13.938], [5.341, 3.475, 5.659], [5.552, 10.092, 9.306], [3.43, 3.141, 15.646], [3.704, 10.429, 7.434], [3.813, 7.754, 7.887], [7.159, 0.879, 11.05], [0.204, 5.289, 10.999], [9.352, 4.511, 7.324], [2.787, 3.875, 6.02], [0.886, 6.687, 14.413], [4.206, 8.718, 5.54], [6.283, 7.015, 13.427], [10.005, 9.789, 9.223], [5.904, 5.718, 14.314], [9.725, 2.685, 13.645], [8.869, 7.151, 11.006], [7.197, 1.58, 5.381], [4.81, 10.331, 11.926], [3.142, 4.489, 8.995], [6.53, 6.41, 11.85], [8.646, 0.603, 7.374], [2.616, 2.138, 11.66], [1.56, 3.396, 6.968], [2.054, 3.38, 8.513], [2.941, 7.464, 9.19], [0.19, 2.586, 10.697], [10.32, 6.767, 11.567], [3.963, 2.558, 10.917], [1.67, 8.436, 8.912], [7.62, 7.162, 7.679], [9.89, 1.242, 5.138], [4.726, 0.668, 8.464], [6.082, 10.261, 10.864], [5.234, 2.683, 11.899], [8.622, 8.436, 7.676], [0.817, 9.248, 9.996], [7.072, 6.786, 9.219], [4.087, 1.676, 9.569], [7.539, 7.869, 13.993], [9.582, 4.357, 8.92], [0.354, 4.46, 6.689], [6.778, 8.795, 11.091], [4.675, 0.869, 5.204], [4.265, 4.461, 6.373], [0.647, 8.139, 11.209], [3.661, 10.243, 5.809], [2.439, 5.912, 9.002], [8.454, 5.859, 7.095], [-0.179, 6.555, 13.171], [5.608, 1.663, 7.541], [8.197, 5.004, 15.241], [6.298, 7.531, 6.792], [2.111, 4.748, 18.745], [6.205, 1.344, 22.625], [7.174, 6.93, 16.726], [4.767, 1.343, 21.099], [6.05, 1.18, 16.559], [10.022, 4.839, 21.095], [5.879, 10.092, 20.812], [8.65, 4.838, 22.563], [3.353, 6.599, 20.62], [10.017, 1.343, 21.096], [9.772, 4.832, 18.974], [4.765, 8.345, 21.105], [3.351, 10.096, 20.617], [7.352, 10.092, 22.197], [8.612, 3.083, 20.612], [3.458, 6.396, 18.48], [7.355, 6.591, 22.197], [7.356, 3.088, 22.195], [2.073, 1.496, 18.586], [9.925, 3.166, 16.969], [3.394, 8.348, 22.577], [0.654, 4.972, 17.408], [4.604, 4.78, 18.926], [8.605, 6.593, 20.612], [3.378, 10.328, 18.527], [8.39, 10.098, 18.475], [0.953, 8.344, 22.624], [7.168, 8.383, 18.844], [2.102, 6.593, 22.202], [8.35, 3.079, 18.334], [5.888, 3.092, 20.804], [9.748, 1.353, 18.915], [0.652, 5.305, 15.298], [3.373, 3.082, 18.502], [0.639, 3.091, 20.804], [6.211, 4.839, 22.625], [0.562, 1.244, 17.235], [3.374, 2.34, 14.312], [0.121, 7.912, 15.223], [2.104, 3.091, 22.198], [4.688, 10.091, 17.023], [1.758, 6.878, 17.51], [0.632, 6.593, 20.811], [4.325, 8.34, 18.942], [0.63, 10.094, 20.811], [8.326, 6.579, 18.526], [2.1, 10.094, 22.201], [8.646, 8.343, 22.567], [4.556, 6.882, 16.802], [5.818, 8.39, 17.347], [3.395, 1.344, 22.573], [3.36, 3.09, 20.616], [6.487, 4.966, 16.174], [5.88, 6.594, 20.813], [0.959, 4.84, 22.624], [10.016, 8.344, 21.097], [4.771, 4.84, 21.1], [9.715, 6.549, 17.113], [7.276, 1.272, 18.335], [9.799, 8.354, 18.944], [8.602, 10.094, 20.61], [4.309, 2.274, 16.778], [4.573, 1.395, 19.06], [6.206, 8.342, 22.627], [8.896, 0.293, 13.885], [0.623, 1.134, 15.285], [0.953, 1.346, 22.626], [7.168, 9.799, 16.575], [0.402, 8.378, 17.165], [1.784, 9.806, 17.43], [3.399, 4.842, 22.569], [8.645, 1.338, 22.57], [6.302, 4.396, 10.652], [3.896, 8.593, 12.165], [4.23, 4.552, 15.752], [8.716, 6.893, 15.266], [7.306, 4.855, 18.25], [6.157, 0.922, 14.586], [9.758, 10.116, 17.018], [7.448, 9.805, 14.517], [2.082, 3.308, 16.644], [4.654, 1.317, 13.317], [7.741, 2.106, 12.688], [4.025, 6.384, 14.852], [7.01, 3.006, 16.577], [2.389, 6.96, 14.042], [9.735, 3.923, 15.011], [0.673, 0.758, 12.681]]}, "run_times": ["melt and quench of 2 cells with the learned potential PET-MAD, 64 runs (160 atoms): 2,763 to 6,867 s each on 4 vCPUs (AMD EPYC).", "r²SCAN relaxation, 128 runs (160 atoms): 96 to 1,149 s each on 16 vCPUs (AMD EPYC, Intel Xeon).", "HSE06 single point, 4 runs (160 atoms): 396 to 776 s each on 16 vCPUs (AMD EPYC, Intel Xeon)."]}